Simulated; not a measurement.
{"formula": "La2MgNi2", "space_group": "Immm", "property": "electric field gradients and quadrupole couplings", "method": {"name": "r²SCAN", "program": "our DFT code", "known_error": "In our tests on 74 crystals, none a known magnet or with a U, 83 quadrupole couplings lay typically 10% from the measured ones, but small ones can be far off, and in four salts with nearly degenerate d orbitals Fe's Mössbauer splittings were mostly 1.6 to 3 times too large."}, "notes": ["The gradients are for atoms at rest. Vzz is the tensor's principal value of largest size. A coupling is the size of eQVzz/h, for the isotope's tabulated quadrupole moment Q (Stone, IAEA, INDC(NDS)-0833, 2021).", "The gradient at Ni is less sure than the known error says. In our repeats of gradients over 0.3 × 10²¹ V/m² that passed our other checks, our DFT code's and VASP's sizes differed by over a quarter at 17 of 48 sites of Ni and 12 of 44 of Ir, against 4% of all others.", "The gradients are those of the magnetic state, whose order, uneven filling of the orbitals or slight distortion can give a site a gradient or an asymmetry that the structure's symmetry forbids. Where it makes a site's atoms differ, the largest is given. An NQR line leaves out the hyperfine field of that order, which would split it."], "caution": "Some of these results are doubtful; see the notes after them.", "structure": {"cell": {"a": 4.466, "b": 5.906, "c": 8.468}, "sites": [["La", "4i", 0, 0, 0.2936], ["Mg", "2b", 0, 0.5, 0.5], ["Ni", "4g", 0, 0.2908, 0]], "relaxed_in": "r²SCAN", "starting_structure": "a calculated one from the Alexandria database"}, "values": {"sites": {"La": {"Vzz_1e21_V_per_m2": 6.17, "asymmetry": 0.75, "Vzz_axis": "along b", "isotope": "139La", "quadrupole_coupling_size_MHz": 30.7, "highest_NQR_line_MHz": 6.19}, "Mg": {"Vzz_1e21_V_per_m2": 2.06, "asymmetry": 0.15, "isotope": "25Mg", "quadrupole_coupling_size_MHz": 9.89, "highest_NQR_line_MHz": 2.95}, "Ni": {"Vzz_1e21_V_per_m2": 3.89, "asymmetry": 0.0, "isotope": "61Ni", "quadrupole_coupling_size_MHz": 15.2, "highest_NQR_line_MHz": 7.61}}}, "ground_state": {"method": "r²SCAN", "program": "our DFT code", "energy_above_hull_meV_per_atom": 52, "magnetic_order": "ferromagnetic", "kind_of_order_is_decided_in_this_method": false}, "notes_on_the_results": {"notes": ["At Mg and Ni, a coarser mesh of k-points may change the gradient by up to a quarter, or by 0.04 × 10²¹ V/m² where it is small.", "The remaining notes are on the crystal's structure and ground state.", "The crystal lies 52 meV per atom above another structure of this formula, one from the Materials Project in space group P4/mbm.", "The magnetic order is undecided, since the lowest states are too close to rank with confidence. DFT often gives a metal weak moments that the real one lacks, so this one's may not be real."]}, "run_times": {"this_property": ["Our DFT code, r²SCAN single point with electric field gradients, 2 runs (5 atoms, spin-polarised): 59 s (1,728 k-points) and 2.8 min (3,456 k-points) on 16 vCPUs (Intel Xeon)."]}}